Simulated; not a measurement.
{"formula": "Sc2Si2O7", "space_group": "C2/m", "property": "point defect", "of": {"defect": "Al on Si's site"}, "method": {"name": "HSE06 supercell at one k-point, with the atoms held where r²SCAN left them after a search in PBEsol, and corrected for its size", "program": "VASP 6.6.1, with our DFT code for the band gap and the permittivities, and pydefect 0.10.1 for the correction", "known_error": "Only two deep acceptors' levels were checked, which were 0.06 and 0.13 eV deeper than measured."}, "notes": ["Charges from +1 to −1 were calculated, in a supercell of 88 atoms whose images lie 10.2 Å apart. There, at one mean-value k-point, away from Γ, VASP relaxed eight defect structures with PBEsol, and then, with r²SCAN, the best at each charge that the defect held. A relaxation stops, often at its first step in the second functional, once it is predicted to gain under 4 meV more in the first or 8 meV in the second, and that gain is counted. One that runs out of steps may have up to 50 meV left. The size correction (after Kumagai and Oba) uses a static permittivity of 8.6 to 11.3 by axis.", "This Al has no valence electron left to give once the defect's charge is −1, so at +1 the further holes are on the host's atoms, some of which may have formed a new bond. Only the nearest neighbours are listed, so longer bonds may be left out.", "The remaining notes are on the crystal's structure and ground state.", "The gap in r²SCAN is typically 20 to 30% too narrow, by our tests."], "caution": "Some of these results are doubtful; see the notes after them.", "structure": {"cell": {"a": 6.514, "b": 8.5, "c": 4.688, "beta": 102.81}, "sites": [["Sc", "4g", 0, 0.3097, 0], ["Si", "4i", 0.2239, 0, 0.408], ["O", "2c", 0, 0, 0.5], ["O", "4i", 0.3939, 0, 0.7204], ["O", "8j", 0.2359, 0.1575, 0.2131]], "relaxed_in": "r²SCAN", "starting_structure": "a measured one from the Crystallography Open Database"}, "values": {"host_band_gap_eV": 6.39, "stable_charges": [1, 0, -1], "transition_levels": [{"charges": "+1/0", "above_valence_band_eV": 0.53, "below_conduction_band_eV": 5.86}, {"charges": "0/-1", "above_valence_band_eV": 1.07, "below_conduction_band_eV": 5.32}]}, "ground_state": {"method": "r²SCAN", "program": "our DFT code", "energy_above_hull_meV_per_atom": 0, "magnetic_order": "none"}, "notes_on_the_results": {"notes": ["VASP then ran HSE06 on three of the defect's structures and on the perfect cell, with the atoms held. Those are the states that were stable in r²SCAN or might become so, and the hybrid hasn't tested any other charge. The valence-band top is the perfect cell's highest level, moved by r²SCAN's step from its k-point to the true top, and the gap of 6.4 eV is HSE06's by our DFT code.", "As the Fermi level rises through the gap, the defect's charge goes from +1 to 0, then −1. (+1/0) lies 0.53 eV above the valence-band top and 5.86 eV below the conduction-band bottom. (0/−1) lies 1.07 eV above the valence-band top and 5.32 eV below the conduction-band bottom.", "Counting from the valence-band top, the study from r²SCAN's energies, in the same gap, has (+1/0) at 0.23 eV; (0/−1) at 1.28 eV.", "At a charge of −1, it has 4 O at 1.71 to 1.75 Å, where Si had 4 O at 1.63 Å. At a charge of 0, with one unpaired electron and 79% of the atoms' spin on two O, it has 4 O at 1.73 to 1.76 Å, where Si had 4 O at 1.63 Å. At a charge of +1, it has 5 O at 1.70 to 1.91 Å, where Si had 4 O at 1.63 Å, and lies 0.5 Å off the site.", "At a charge of +1, HSE06 leaves a force of 0.9 eV/Å, net of any in the perfect cell, on an atom, so that state might gain up to some tenths of an eV by relaxing.", "In the study in r²SCAN, the last hole at a charge of +1 is bound hardly more deeply, if at all, than one that traps itself in the perfect crystal, which gains 0.85 eV with its self-interaction avoided. So it may belong or pass to the host, and that charge may not be stable. HSE06 often makes so wide a gap too narrow, by a few tenths of an eV or, in the widest, by over 2 eV, so levels may lie further from one edge or both than is given, and one just inside the true gap may be missed."]}, "run_times": {"this_property": ["Our DFT code, r²SCAN single point (11 atoms, 80 k-points): 6 s on 4 vCPUs (AMD EPYC).", "Our DFT code, HSE06 single point with band energies (11 atoms, 48 k-points, bands at 2 k-points): 16 s on 16 vCPUs (AMD EPYC).", "Our DFT code, r²SCAN single point with band energies (11 atoms, 144 k-points, bands at 4 k-points): 8 s on 4 vCPUs (AMD EPYC).", "Our DFT code, r²SCAN DFPT Γ-point phonons, permittivity and Born charges with their ground state (11 atoms, 80 k-points, further k-points of its own for the field's response): 67 s on 16 vCPUs (Intel Xeon).", "pydefect, finite-size charge corrections, 9 runs: 2 to 3 s each on 4 vCPUs (AMD EPYC), summing to 25 s.", "Its runs, timed or not, include those on the perfect crystal, and the semilocal search for the defect's structures."]}}